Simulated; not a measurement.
{"material": "amorphous SiO₂/largely crystalline HfO₂ with an oxide layer of 75% W and 25% Yb", "family": "dipole layers between amorphous silica and largely crystalline hafnia", "design": {"dopant": "W", "codopant": "Yb", "share": 25}, "added_cations_1e14_per_cm2": {"W": 5.44, "Yb": 1.81}, "method": "Learned potentials made this structure. NEP89 quenched the two films, and PET-MAD relaxed them, and then, with every mass set to 25 u, melted the middle of the stack at 5000 K, held it at 3200 K for 4.5 ps, cooled it to 1400 K in 9 ps and then to 100 K, and relaxed it. r²SCAN in VASP at 420 eV (PAW, Γ point, dipole correction) then relaxed it for up to 12 steps, towards 0.12 eV/Å. Atoms tagged 0 stayed where the potentials put them, and those tagged 2 moved as one body. A threshold shift is the vacuum step of a blank, which is the same stack with a layer of HfO₂, less this stack's. The learned potential is poor for open 4f shells, so it melted Lu in place of Yb, and only the DFT relaxation tells the two apart. There Yb is trivalent, with its 4f electrons held in the core, so their levels are left out of the gap. Our DFT code has no PAW file of Eu, Gd or Yb with 4f in the core, so VASP calculated these cells. The undoped ones are our DFT code's.", "check_against_measurements": "This method missed its check: for six elements, differences between mean shifts were 0.32 V off, where 0.25 was allowed and predicting no change gives 0.44. That supports a large change's direction, and not its size. The other quantities are unchecked. No measured shift was compared for W. No measured shift was compared for Yb.", "limits": "There is no silicon channel, gate metal or fixed charge, and the layer was put at the interface by hand. The potentials have no explicit long-range electrostatics. PET-MAD's energies favour large dipoles more than r²SCAN's do, so it probably exaggerates differences between layers. The slab's free faces can set its gap. The melt's height is fixed by an assumed volume for each oxide, which the added thickness mostly repeats.", "note": "This is one small glass. Its step scatters from glass to glass by 0.6 to 1.2 V, depending on the layer, so only the mean of many is a prediction. A state's shares are of its weight inside VASP's PAW spheres, and another division would give other shares.", "zero_of_the_shifts": "The blank only adds HfO₂ to HfO₂, which should shift nothing, yet its vacuum step lies 0.26 ± 0.05 V from that of the stack with no layer, for an unknown cause. So the zero of these shifts is unsure by about that much, and those from the blank were mostly more negative than the measured ones. This layer's mean shift is negative from the blank and positive from the stack with no layer, so the calculation doesn't show which way it moves a threshold.", "threshold_shift_of_all_cells_V": {"mean": -0.183, "standard_error": 0.09, "cells": 126, "mean_from_the_stack_with_no_layer": 0.083}, "r2SCAN": {"vacuum_step_hafnia_less_silica_eV": -1.348, "slab_gap_eV": 3.224, "highest_filled_state_shares": {"O": 0.93, "Si": 0.01, "Hf": 0.0, "W": 0.02, "Yb": 0.04}, "lowest_empty_state_shares": {"O": 0.2, "Si": 0.0, "Hf": 0.1, "W": 0.7, "Yb": 0.0}, "threshold_shift_V": -0.202, "largest_force_left_eV_per_angstrom": 0.22, "dopants": {"W": {"effective_coordination_number": 4.31, "oxygen_bond_angstrom": 1.828, "share_of_its_oxygens_on_Si": 0.11, "share_of_its_oxygens_on_Hf": 0.52}, "Yb": {"effective_coordination_number": 4.97, "oxygen_bond_angstrom": 2.163, "share_of_its_oxygens_on_Si": 0.36, "share_of_its_oxygens_on_Hf": 0.18}}, "Si_O_Si_bridges": 45, "oxygens_on_one_Si": 6, "O_O_bonds": 0}, "structure_from_the_learned_potentials": {"cell_angstrom": [10.5, 10.5, 31.0], "elements": "O O Si O O O O O O O Si O O O Si Si O O Si Si O O Si Si O O Si O Si Si O Si Si Si Si Si O Si Si O Si O Si O O O O O Si O O O O O O Si O O O O O O O Si O O Si O O O O O Hf O O Hf O O O O O Hf Hf Hf O Hf O O O O Hf O O O Hf O O Hf Hf O O O O O O O Hf O O O Hf Hf Hf O O O O O O O O Hf O O O Hf Hf Hf O Hf O Hf O O Hf O O O O Hf Hf Hf O O W W O O O O W Yb O O O W W O O O O O O O Yb O O W O O O O O", "tags": "01011101001011010000100101111100011100000000010100001111011111011111100021121221221111222221221111221121121221112112212122112112122221121122122111111111111111111111111111111", "positions_angstrom": [[8.918, 8.432, 8.668], [3.251, 10.486, 12.538], [9.775, 1.052, 7.434], [7.869, 10.111, 10.402], [9.902, 8.393, 10.989], [5.554, 0.438, 11.428], [4.837, 8.443, 8.266], [10.192, 6.778, 12.978], [6.283, 1.078, 8.881], [0.777, 1.049, 6.846], [5.909, 7.218, 11.481], [5.702, 6.305, 5.837], [10.108, 2.663, 11.026], [4.984, 6.65, 10.271], [7.134, 6.383, 6.709], [1.643, 10.347, 12.557], [3.78, 4.45, 5.582], [2.109, 9.531, 5.722], [1.842, 8.138, 6.563], [5.511, 2.351, 8.236], [6.642, 7.742, 19.737], [2.535, 3.349, 7.536], [4.111, 5.93, 6.233], [9.467, 4.11, 10.628], [6.579, 3.515, 8.013], [1.271, 8.808, 12.816], [0.381, 1.489, 10.252], [1.667, 4.379, 12.288], [0.497, 7.686, 11.94], [8.5, 8.629, 10.215], [4.159, 5.885, 7.857], [8.142, 3.76, 7.735], [2.794, 3.078, 9.105], [1.466, 4.485, 13.888], [1.62, 5.224, 10.901], [9.29, 5.496, 13.35], [8.94, 2.442, 7.134], [2.239, 0.499, 6.42], [9.228, 8.556, 7.077], [8.087, 7.658, 6.308], [5.133, 6.892, 8.7], [8.111, 5.044, 6.71], [3.501, 2.99, 6.271], [4.367, 2.756, 9.304], [4.866, 2.257, 6.761], [10.362, 4.56, 14.174], [2.849, 6.98, 5.914], [7.03, 3.76, 13.648], [3.508, 9.333, 8.595], [3.264, 0.193, 7.701], [6.653, 6.576, 8.252], [2.259, 8.384, 8.132], [7.364, 7.644, 10.873], [1.698, 6.829, 11.211], [0.178, 5.094, 10.207], [4.356, 9.849, 11.543], [0.204, 7.961, 6.62], [2.654, 4.5, 9.912], [7.267, 2.175, 11.152], [5.985, 6.095, 12.608], [5.067, 8.498, 12.062], [0.827, 0.315, 11.251], [8.663, 4.085, 9.246], [6.836, 0.86, 10.398], [3.548, 9.675, 10.153], [8.821, 4.771, 11.957], [6.555, 5.253, 13.884], [1.795, 1.982, 9.657], [8.003, 5.978, 14.22], [9.102, 10.183, 6.825], [2.8, 1.732, 5.489], [9.939, 0.973, 9.054], [10.335, 7.957, 25.084], [2.564, 5.584, 14.421], [9.496, 2.202, 15.725], [6.834, 2.709, 25.087], [1.593, 5.023, 21.88], [1.588, 4.002, 25.459], [3.335, 1.234, 23.697], [5.08, 10.323, 21.836], [10.333, 9.208, 23.501], [3.335, 2.708, 25.085], [4.992, 1.052, 20.06], [10.373, 8.937, 21.412], [1.886, 0.603, 17.935], [8.706, 6.296, 20.187], [8.585, 1.563, 25.511], [3.335, 6.485, 23.699], [6.836, 6.484, 23.699], [8.583, 9.252, 25.459], [8.585, 5.372, 23.986], [10.402, 2.252, 19.774], [10.336, 6.486, 23.695], [1.584, 1.561, 25.509], [1.572, 0.996, 20.031], [8.545, 7.834, 21.521], [5.269, 5.218, 14.935], [10.293, 3.641, 21.348], [3.335, 7.958, 25.086], [5.084, 1.562, 25.51], [1.574, 10.305, 21.824], [4.858, 0.522, 18.002], [10.334, 1.235, 23.698], [3.303, 2.29, 19.616], [7.251, 3.872, 16.824], [5.085, 6.812, 25.511], [4.206, 3.865, 18.347], [6.834, 9.207, 23.502], [10.334, 3.959, 23.504], [6.852, 0.113, 20.011], [6.871, 9.116, 21.405], [8.765, 0.992, 19.98], [6.836, 7.957, 25.086], [9.494, 9.831, 15.12], [10.366, 5.059, 19.949], [5.081, 4.002, 25.459], [8.581, 4.004, 25.461], [1.607, 7.776, 21.592], [6.835, 1.235, 23.699], [5.808, 2.986, 19.428], [8.587, 6.811, 25.511], [5.085, 0.121, 23.986], [5.224, 7.816, 21.737], [8.339, 2.569, 21.196], [3.334, 3.958, 23.501], [3.194, 3.588, 21.417], [6.635, 3.661, 21.318], [1.584, 0.122, 23.984], [4.975, 5.18, 21.646], [5.084, 5.372, 23.986], [5.084, 9.252, 25.459], [8.583, 0.123, 23.986], [6.834, 3.957, 23.503], [3.564, 7.24, 20.086], [3.38, 8.868, 21.454], [1.583, 9.252, 25.457], [1.572, 2.454, 21.586], [8.686, 5.029, 21.875], [3.335, 9.206, 23.502], [10.335, 2.708, 25.087], [1.62, 6.287, 20.165], [1.584, 5.372, 23.986], [1.584, 6.812, 25.511], [3.41, 0.518, 15.534], [7.802, 2.278, 16.545], [3.374, 10.423, 17.134], [10.371, 7.573, 19.804], [6.784, 1.415, 15.386], [3.338, 8.63, 16.892], [1.014, 0.77, 13.757], [10.239, 7.444, 17.648], [2.472, 6.785, 16.247], [9.836, 9.102, 17.597], [4.984, 2.496, 21.709], [8.579, 1.018, 13.232], [3.893, 3.881, 15.158], [9.809, 0.848, 14.452], [8.77, 6.473, 18.086], [1.516, 6.824, 18.176], [3.232, 4.896, 16.83], [8.648, 10.356, 21.825], [6.915, 5.305, 20.159], [3.339, 10.2, 19.974], [8.063, 1.431, 18.095], [6.457, 1.93, 13.13], [4.484, 2.862, 16.536], [2.124, 3.239, 14.722], [5.357, 6.525, 20.209], [4.996, 5.732, 18.623], [4.57, 2.886, 13.847], [2.893, 4.693, 19.72], [10.378, 10.254, 19.894], [0.343, 7.084, 15.984]]}, "structure_after_r2SCAN": {"cell_angstrom": [10.5, 10.5, 31.0], "elements": "O O Si O O O O O O O Si O O O Si Si O O Si Si O O Si Si O O Si O Si Si O Si Si Si Si Si O Si Si O Si O Si O O O O O Si O O O O O O Si O O O O O O O Si O O Si O O O O O Hf O O Hf O O O O O Hf Hf Hf O Hf O O O O Hf O O O Hf O O Hf Hf O O O O O O O Hf O O O Hf Hf Hf O O O O O O O O Hf O O O Hf Hf Hf O Hf O Hf O O Hf O O O O Hf Hf Hf O O W W O O O O W Yb O O O W W O O O O O O O Yb O O W O O O O O", "tags": "01011101001011010000100101111100011100000000010100001111011111011111100021121221221111222221221111221121121221112112212122112112122221121122122111111111111111111111111111111", "positions_angstrom": [[8.918, 8.432, 8.668], [3.236, 10.468, 12.55], [9.775, 1.052, 7.434], [7.859, 10.1, 10.407], [9.884, 8.376, 10.998], [5.54, 0.434, 11.421], [4.837, 8.443, 8.266], [10.188, 6.758, 12.992], [6.283, 1.078, 8.881], [0.777, 1.049, 6.846], [5.899, 7.217, 11.49], [5.702, 6.305, 5.837], [10.106, 2.668, 11.033], [4.978, 6.652, 10.274], [7.134, 6.383, 6.709], [1.626, 10.351, 12.582], [3.78, 4.45, 5.582], [2.109, 9.531, 5.722], [1.842, 8.138, 6.563], [5.511, 2.351, 8.236], [6.45, 7.717, 19.837], [2.535, 3.349, 7.536], [4.111, 5.93, 6.233], [9.453, 4.109, 10.64], [6.579, 3.515, 8.013], [1.233, 8.815, 12.812], [0.378, 1.495, 10.256], [1.72, 4.411, 12.326], [0.483, 7.671, 11.946], [8.488, 8.618, 10.216], [4.159, 5.885, 7.857], [8.142, 3.76, 7.735], [2.794, 3.078, 9.105], [1.485, 4.488, 13.927], [1.628, 5.224, 10.921], [9.284, 5.473, 13.37], [8.94, 2.442, 7.134], [2.239, 0.499, 6.42], [9.228, 8.556, 7.077], [8.087, 7.658, 6.308], [5.133, 6.892, 8.7], [8.111, 5.044, 6.71], [3.501, 2.99, 6.271], [4.367, 2.756, 9.304], [4.866, 2.257, 6.761], [10.37, 4.531, 14.172], [2.849, 6.98, 5.914], [7.002, 3.756, 13.627], [3.508, 9.333, 8.595], [3.264, 0.193, 7.701], [6.653, 6.576, 8.252], [2.259, 8.384, 8.132], [7.35, 7.635, 10.872], [1.694, 6.836, 11.213], [0.175, 5.093, 10.248], [4.344, 9.844, 11.547], [0.204, 7.961, 6.62], [2.642, 4.496, 9.914], [7.28, 2.15, 11.176], [5.976, 6.107, 12.633], [5.06, 8.498, 12.072], [0.821, 0.334, 11.275], [8.663, 4.085, 9.246], [6.833, 0.851, 10.404], [3.541, 9.668, 10.156], [8.804, 4.768, 11.969], [6.539, 5.245, 13.899], [1.794, 1.984, 9.661], [7.994, 5.953, 14.246], [9.102, 10.183, 6.825], [2.8, 1.732, 5.489], [9.939, 0.973, 9.054], [10.232, 7.812, 25.198], [2.532, 5.6, 14.518], [9.562, 2.122, 15.872], [6.732, 2.564, 25.2], [1.496, 4.913, 22.006], [1.485, 3.857, 25.572], [3.232, 1.089, 23.81], [4.971, 10.196, 21.954], [10.23, 9.064, 23.614], [3.232, 2.563, 25.198], [4.886, 0.956, 20.202], [10.263, 8.831, 21.533], [1.764, 0.543, 18.11], [8.639, 6.173, 20.335], [8.482, 1.418, 25.624], [3.232, 6.34, 23.812], [6.733, 6.339, 23.812], [8.481, 9.107, 25.572], [8.482, 5.227, 24.099], [10.304, 2.153, 19.947], [10.233, 6.341, 23.808], [1.481, 1.416, 25.622], [1.467, 0.905, 20.183], [8.422, 7.736, 21.613], [5.264, 5.191, 14.974], [10.207, 3.537, 21.485], [3.232, 7.813, 25.199], [4.982, 1.417, 25.624], [1.478, 10.184, 21.952], [4.757, 0.471, 18.156], [10.232, 1.09, 23.812], [3.212, 2.208, 19.758], [7.362, 3.844, 16.876], [4.983, 6.667, 25.624], [4.101, 3.774, 18.466], [6.731, 9.062, 23.616], [10.231, 3.814, 23.618], [6.747, 0.052, 20.165], [6.756, 9.015, 21.525], [8.664, 0.905, 20.128], [6.734, 7.812, 25.199], [9.544, 9.761, 15.171], [10.287, 4.95, 20.086], [4.978, 3.858, 25.573], [8.479, 3.859, 25.574], [1.495, 7.674, 21.721], [6.732, 1.09, 23.812], [5.709, 2.932, 19.571], [8.484, 6.666, 25.624], [4.982, -0.024, 24.099], [5.116, 7.694, 21.903], [8.224, 2.485, 21.314], [3.232, 3.813, 23.614], [3.104, 3.49, 21.538], [6.519, 3.557, 21.437], [1.481, -0.023, 24.097], [4.839, 5.047, 21.789], [4.982, 5.227, 24.1], [4.981, 9.107, 25.572], [8.481, -0.022, 24.099], [6.732, 3.812, 23.616], [3.442, 7.162, 20.223], [3.26, 8.767, 21.582], [1.48, 9.108, 25.57], [1.491, 2.353, 21.722], [8.626, 4.919, 22.006], [3.232, 9.062, 23.615], [10.232, 2.563, 25.2], [1.525, 6.181, 20.304], [1.481, 5.227, 24.1], [1.481, 6.667, 25.624], [3.293, 0.464, 15.706], [7.834, 2.21, 16.656], [3.257, 10.352, 17.311], [10.27, 7.462, 19.947], [6.841, 1.393, 15.429], [3.217, 8.549, 17.076], [1.019, 0.765, 13.8], [10.126, 7.333, 17.798], [2.38, 6.684, 16.4], [9.751, 9.009, 17.72], [4.888, 2.375, 21.836], [8.587, 1.01, 13.305], [3.919, 3.833, 15.249], [9.821, 0.814, 14.531], [8.636, 6.378, 18.255], [1.41, 6.711, 18.318], [3.145, 4.781, 16.94], [8.538, 10.239, 21.952], [6.813, 5.272, 20.383], [3.237, 10.116, 20.116], [8.014, 1.365, 18.239], [6.477, 1.912, 13.156], [4.569, 2.856, 16.647], [2.142, 3.232, 14.755], [5.237, 6.444, 20.346], [4.917, 5.611, 18.756], [4.593, 2.794, 13.969], [2.796, 4.611, 19.851], [10.276, 10.164, 20.042], [0.235, 6.952, 16.131]]}, "run_times": ["melt and quench of 2 cells with the learned potential PET-MAD, 64 runs (173 atoms): 2,274 to 6,916 s each on 4 vCPUs (AMD EPYC, Intel Xeon).", "r²SCAN relaxation in VASP, 128 runs (173 atoms): 1,358 to 14,206 s each on 16 vCPUs (AMD EPYC, Intel Xeon).", "HSE06 single point in VASP, 4 runs (173 atoms): 2,264 to 3,886 s each on 16 vCPUs (AMD EPYC, Intel Xeon)."]}